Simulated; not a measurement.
{"material": "amorphous B₀.₇Si₀.₃O₁.₆₅ on GaN", "family": "amorphous insulators on GaN and silicon carbide", "design": {"channel": "GaN", "host": "B", "guest": "Si", "share": 0.3, "nitrogen": 0}, "what": "one periodic stack of amorphous B₀.₇Si₀.₃O₁.₆₅ and GaN(0001), with two interfaces", "formula": "Ga120B34H18N120O90Si15", "method": "Quenched from the melt with the learned potential PET-MAD, and partly relaxed in r²SCAN with the channel's inner planes held. The barriers use this stack's line-up, HSE06 edges for the channel, and dielectric-dependent PBE0 edges for the vibrating glass. The channel is two mirrored halves, whose backs are capped with hydrogen and face each other across a gap.", "check_against_measurements": {"summary": "Barriers for holes were compared with 18 photoemission values from three groups, mostly of simple oxides on GaN. A change of insulator within one group's values was 0.63 eV off, against 1.03 eV for predicting no change, but among the metal oxides alone it was hardly better than predicting no change. Barriers for electrons failed the same check (1.6 eV off, no better than no change), and oxynitrides, the interface's own dipole and the other properties are unchecked.", "properties": {"barrier for holes": {"bar": "missed, with an error in a change of 0.63 eV, where 0.5 was allowed and predicting no change gives 1.03", "least_change_taken_as_resolved": "0.65 eV"}}, "failed": {"barrier for electrons": "an error in a change of 1.63 eV, against a bar of 0.50 and 1.60 for predicting no change"}}, "known_limit": "Against 12 measured cases on GaN and SiC, ten of this method's conduction edges were within about 0.8 eV, as often high as low. MgO's was about 3 eV too low, and that of an oxide of Al and Ti 1.5 eV too high. So a change in the barrier for electrons between insulators was no better than predicting none.", "caveats": ["By our own rule, a cell is partly crystallised if its cations' strongest Bragg peak is over half a perfect crystal's. Glassy ones have 0.15 to 0.4 of it, and some lie between.", "The hybrid's gaps of these glasses can miss those of real films by about 2 eV either way. Silica's is 9.9 eV against a measured 8.9 (Afanas'ev and Stesmans, 2000), and MgO's barriers on GaN are 2.3 eV for holes and 0.1 for electrons, against a measured 1.2 and 2.8 (Supardan and colleagues, 2019)."], "quench_ps": 13.8, "partly_crystallised": false, "strongest_bragg_peak_of_the_cations": 0.22, "barriers_ev": {"electrons": 4.375, "holes": 2.679}, "r2scan_gap_at_one_k_point_ev": 2.418, "largest_force_left_ev_angstrom": 0.064, "structure_from_learned_potential": {"lattice_angstrom": [[9.567, 5.524, 0.0], [-9.567, 5.524, 0.0], [0.0, 0.0, 48.82]], "sites_fractional": [["Ga", 0.997, 0.4906, 0.5754], ["Ga", 0.1617, 0.831, 0.5752], ["Ga", 0.9973, 0.9957, 0.5741], ["Ga", 0.1669, 0.3299, 0.5751], ["Ga", 0.3324, 0.6629, 0.5674], ["Ga", 0.3396, 0.1629, 0.5759], ["Ga", 0.4996, 0.4976, 0.577], ["Ga", 0.6657, 0.8352, 0.5752], ["Ga", 0.4982, 0.999, 0.573], ["Ga", 0.6666, 0.3417, 0.5741], ["Ga", 0.8326, 0.6624, 0.5719], ["Ga", 0.8366, 0.1699, 0.5741], ["N", 0.1639, 0.6633, 0.5629], ["N", 0.3295, 0.993, 0.5613], ["N", 0.1696, 0.162, 0.563], ["N", 0.3335, 0.4975, 0.5606], ["N", 0.4981, 0.8326, 0.5602], ["N", 0.4958, 0.333, 0.5611], ["N", 0.6646, 0.6665, 0.5628], ["N", 0.8312, 0.0, 0.5617], ["N", 0.6647, 0.1696, 0.5626], ["N", 0.8384, 0.4995, 0.5599], ["N", 0.9982, 0.8298, 0.5599], ["N", 0.0047, 0.3318, 0.5603], ["Ga", 0.164, 0.6661, 0.5214], ["Ga", 0.3322, 0.9993, 0.5215], ["Ga", 0.1675, 0.1659, 0.5224], ["Ga", 0.3334, 0.4975, 0.5208], ["Ga", 0.5013, 0.8346, 0.5203], ["Ga", 0.499, 0.3333, 0.5217], ["Ga", 0.6655, 0.6662, 0.5221], ["Ga", 0.8334, 0.0002, 0.5217], ["Ga", 0.6671, 0.1681, 0.5219], ["Ga", 0.8342, 0.4997, 0.5209], ["Ga", 0.9999, 0.8332, 0.5209], ["Ga", 0.0012, 0.3335, 0.5213], ["N", 0.0, 0.5, 0.5084], ["N", 0.1667, 0.8333, 0.5084], ["N", 0.0, 0.0, 0.5084], ["N", 0.1667, 0.3333, 0.5084], ["N", 0.3333, 0.6667, 0.5084], ["N", 0.3333, 0.1667, 0.5084], ["N", 0.5, 0.5, 0.5084], ["N", 0.6667, 0.8333, 0.5084], ["N", 0.5, 0.0, 0.5084], ["N", 0.6667, 0.3333, 0.5084], ["N", 0.8333, 0.6667, 0.5084], ["N", 0.8333, 0.1667, 0.5084], ["Ga", 0.0, 0.5, 0.4683], ["Ga", 0.1667, 0.8333, 0.4683], ["Ga", 0.0, 0.0, 0.4683], ["Ga", 0.1667, 0.3333, 0.4683], ["Ga", 0.3333, 0.6667, 0.4683], ["Ga", 0.3333, 0.1667, 0.4683], ["Ga", 0.5, 0.5, 0.4683], ["Ga", 0.6667, 0.8333, 0.4683], ["Ga", 0.5, 0.0, 0.4683], ["Ga", 0.6667, 0.3333, 0.4683], ["Ga", 0.8333, 0.6667, 0.4683], ["Ga", 0.8333, 0.1667, 0.4683], ["N", 0.1667, 0.6667, 0.4552], ["N", 0.3333, 1.0, 0.4552], ["N", 0.1667, 0.1667, 0.4552], ["N", 0.3333, 0.5, 0.4552], ["N", 0.5, 0.8333, 0.4552], ["N", 0.5, 0.3333, 0.4552], ["N", 0.6667, 0.6667, 0.4552], ["N", 0.8333, 1.0, 0.4552], ["N", 0.6667, 0.1667, 0.4552], ["N", 0.8333, 0.5, 0.4552], ["N", 0.0, 0.8333, 0.4552], ["N", 1.0, 0.3333, 0.4552], ["Ga", 0.1667, 0.6667, 0.4151], ["Ga", 0.3333, 1.0, 0.4151], ["Ga", 0.1667, 0.1667, 0.4151], ["Ga", 0.3333, 0.5, 0.4151], ["Ga", 0.5, 0.8333, 0.4151], ["Ga", 0.5, 0.3333, 0.4151], ["Ga", 0.6667, 0.6667, 0.4151], ["Ga", 0.8333, 1.0, 0.4151], ["Ga", 0.6667, 0.1667, 0.4151], ["Ga", 0.8333, 0.5, 0.4151], ["Ga", 0.0, 0.8333, 0.4151], ["Ga", 1.0, 0.3333, 0.4151], ["N", 0.0, 0.5, 0.402], ["N", 0.1667, 0.8333, 0.402], ["N", 0.0, 0.0, 0.402], ["N", 0.1667, 0.3333, 0.402], ["N", 0.3333, 0.6667, 0.402], ["N", 0.3333, 0.1667, 0.402], ["N", 0.5, 0.5, 0.402], ["N", 0.6667, 0.8333, 0.402], ["N", 0.5, 0.0, 0.402], ["N", 0.6667, 0.3333, 0.402], ["N", 0.8333, 0.6667, 0.402], ["N", 0.8333, 0.1667, 0.402], ["Ga", 0.0, 0.5, 0.3619], ["Ga", 0.1667, 0.8333, 0.3619], ["Ga", 0.0, 0.0, 0.3619], ["Ga", 0.1667, 0.3333, 0.3619], ["Ga", 0.3333, 0.6667, 0.3619], ["Ga", 0.3333, 0.1667, 0.3619], ["Ga", 0.5, 0.5, 0.3619], ["Ga", 0.6667, 0.8333, 0.3619], ["Ga", 0.5, 0.0, 0.3619], ["Ga", 0.6667, 0.3333, 0.3619], ["Ga", 0.8333, 0.6667, 0.3619], ["Ga", 0.8333, 0.1667, 0.3619], ["N", 0.1667, 0.6667, 0.3488], ["N", 0.3333, 1.0, 0.3488], ["N", 0.1667, 0.1667, 0.3488], ["N", 0.3333, 0.5, 0.3488], ["N", 0.5, 0.8333, 0.3488], ["N", 0.5, 0.3333, 0.3488], ["N", 0.6667, 0.6667, 0.3488], ["N", 0.8333, 1.0, 0.3488], ["N", 0.6667, 0.1667, 0.3488], ["N", 0.8333, 0.5, 0.3488], ["N", 0.0, 0.8333, 0.3488], ["N", 1.0, 0.3333, 0.3488], ["H", 0.3333, 1.0, 0.3279], ["H", 0.1667, 0.1667, 0.3279], ["H", 0.3333, 0.5, 0.3279], ["H", 0.5, 0.8333, 0.3279], ["H", 0.6667, 0.6667, 0.3279], ["H", 0.6667, 0.1667, 0.3279], ["H", 0.8333, 0.5, 0.3279], ["H", 0.0, 0.8333, 0.3279], ["H", 1.0, 0.3333, 0.3279], ["Ga", 0.0041, 0.4969, 0.9988], ["Ga", 0.1649, 0.8285, 0.0006], ["Ga", 0.0014, 0.9845, 0.9984], ["Ga", 0.1658, 0.3278, 0.0002], ["Ga", 0.3317, 0.6654, 0.0008], ["Ga", 0.3105, 0.154, 0.0008], ["Ga", 0.4976, 0.5066, 0.0013], ["Ga", 0.6564, 0.8163, 0.0006], ["Ga", 0.5033, 0.9997, 0.9987], ["Ga", 0.6665, 0.3354, 0.9986], ["Ga", 0.8405, 0.6757, 0.0029], ["Ga", 0.8349, 0.1623, 0.9981], ["N", 0.1678, 0.6637, 0.0134], ["N", 0.3351, 0.9984, 0.0116], ["N", 0.1547, 0.1619, 0.016], ["N", 0.3292, 0.4991, 0.0135], ["N", 0.4982, 0.8309, 0.0132], ["N", 0.4905, 0.3296, 0.0101], ["N", 0.6683, 0.6605, 0.0151], ["N", 0.8287, 0.9886, 0.0102], ["N", 0.6687, 0.1682, 0.0117], ["N", 0.8368, 0.5008, 0.0122], ["N", 0.0092, 0.8336, 0.0168], ["N", 0.9987, 0.3284, 0.0129], ["Ga", 0.1663, 0.6661, 0.0532], ["Ga", 0.3335, 0.9993, 0.0526], ["Ga", 0.1648, 0.1661, 0.0543], ["Ga", 0.332, 0.4994, 0.0535], ["Ga", 0.4998, 0.8332, 0.0533], ["Ga", 0.4987, 0.3326, 0.0522], ["Ga", 0.6673, 0.6663, 0.0544], ["Ga", 0.8341, 0.9991, 0.0518], ["Ga", 0.6676, 0.1669, 0.0522], ["Ga", 0.8345, 0.4999, 0.0526], ["Ga", 0.0018, 0.8347, 0.0549], ["Ga", 0.9999, 0.3324, 0.0527], ["N", 0.0, 0.5, 0.0663], ["N", 0.1667, 0.8333, 0.0663], ["N", 0.0, 0.0, 0.0663], ["N", 0.1667, 0.3333, 0.0663], ["N", 0.3333, 0.6667, 0.0663], ["N", 0.3333, 0.1667, 0.0663], ["N", 0.5, 0.5, 0.0663], ["N", 0.6667, 0.8333, 0.0663], ["N", 0.5, 0.0, 0.0663], ["N", 0.6667, 0.3333, 0.0663], ["N", 0.8333, 0.6667, 0.0663], ["N", 0.8333, 0.1667, 0.0663], ["Ga", 0.0, 0.5, 0.1064], ["Ga", 0.1667, 0.8333, 0.1064], ["Ga", 0.0, 0.0, 0.1064], ["Ga", 0.1667, 0.3333, 0.1064], ["Ga", 0.3333, 0.6667, 0.1064], ["Ga", 0.3333, 0.1667, 0.1064], ["Ga", 0.5, 0.5, 0.1064], ["Ga", 0.6667, 0.8333, 0.1064], ["Ga", 0.5, 0.0, 0.1064], ["Ga", 0.6667, 0.3333, 0.1064], ["Ga", 0.8333, 0.6667, 0.1064], ["Ga", 0.8333, 0.1667, 0.1064], ["N", 0.1667, 0.6667, 0.1195], ["N", 0.3333, 1.0, 0.1195], ["N", 0.1667, 0.1667, 0.1195], ["N", 0.3333, 0.5, 0.1195], ["N", 0.5, 0.8333, 0.1195], ["N", 0.5, 0.3333, 0.1195], ["N", 0.6667, 0.6667, 0.1195], ["N", 0.8333, 1.0, 0.1195], ["N", 0.6667, 0.1667, 0.1195], ["N", 0.8333, 0.5, 0.1195], ["N", 0.0, 0.8333, 0.1195], ["N", 1.0, 0.3333, 0.1195], ["Ga", 0.1667, 0.6667, 0.1596], ["Ga", 0.3333, 1.0, 0.1596], ["Ga", 0.1667, 0.1667, 0.1596], ["Ga", 0.3333, 0.5, 0.1596], ["Ga", 0.5, 0.8333, 0.1596], ["Ga", 0.5, 0.3333, 0.1596], ["Ga", 0.6667, 0.6667, 0.1596], ["Ga", 0.8333, 1.0, 0.1596], ["Ga", 0.6667, 0.1667, 0.1596], ["Ga", 0.8333, 0.5, 0.1596], ["Ga", 0.0, 0.8333, 0.1596], ["Ga", 1.0, 0.3333, 0.1596], ["N", 0.0, 0.5, 0.1727], ["N", 0.1667, 0.8333, 0.1727], ["N", 0.0, 0.0, 0.1727], ["N", 0.1667, 0.3333, 0.1727], ["N", 0.3333, 0.6667, 0.1727], ["N", 0.3333, 0.1667, 0.1727], ["N", 0.5, 0.5, 0.1727], ["N", 0.6667, 0.8333, 0.1727], ["N", 0.5, 0.0, 0.1727], ["N", 0.6667, 0.3333, 0.1727], ["N", 0.8333, 0.6667, 0.1727], ["N", 0.8333, 0.1667, 0.1727], ["Ga", 0.0, 0.5, 0.2128], ["Ga", 0.1667, 0.8333, 0.2128], ["Ga", 0.0, 0.0, 0.2128], ["Ga", 0.1667, 0.3333, 0.2128], ["Ga", 0.3333, 0.6667, 0.2128], ["Ga", 0.3333, 0.1667, 0.2128], ["Ga", 0.5, 0.5, 0.2128], ["Ga", 0.6667, 0.8333, 0.2128], ["Ga", 0.5, 0.0, 0.2128], ["Ga", 0.6667, 0.3333, 0.2128], ["Ga", 0.8333, 0.6667, 0.2128], ["Ga", 0.8333, 0.1667, 0.2128], ["N", 0.1667, 0.6667, 0.2259], ["N", 0.3333, 1.0, 0.2259], ["N", 0.1667, 0.1667, 0.2259], ["N", 0.3333, 0.5, 0.2259], ["N", 0.5, 0.8333, 0.2259], ["N", 0.5, 0.3333, 0.2259], ["N", 0.6667, 0.6667, 0.2259], ["N", 0.8333, 1.0, 0.2259], ["N", 0.6667, 0.1667, 0.2259], ["N", 0.8333, 0.5, 0.2259], ["N", 0.0, 0.8333, 0.2259], ["N", 1.0, 0.3333, 0.2259], ["H", 0.3333, 1.0, 0.2468], ["H", 0.1667, 0.1667, 0.2468], ["H", 0.3333, 0.5, 0.2468], ["H", 0.5, 0.8333, 0.2468], ["H", 0.6667, 0.6667, 0.2468], ["H", 0.6667, 0.1667, 0.2468], ["H", 0.8333, 0.5, 0.2468], ["H", 0.0, 0.8333, 0.2468], ["H", 1.0, 0.3333, 0.2468], ["B", 0.3386, 0.5052, 0.9101], ["O", 0.7078, 0.812, 0.8448], ["O", 0.8621, 0.1703, 0.9615], ["O", 0.8525, 0.6697, 0.6114], ["Si", 0.0073, 0.3883, 0.7927], ["B", 0.9053, 0.3269, 0.6236], ["O", 0.3156, 0.2014, 0.9282], ["O", 0.066, 0.5545, 0.7921], ["B", 0.6585, 0.8721, 0.8276], ["O", 0.3533, 0.4593, 0.8853], ["B", 0.8001, 0.8191, 0.7536], ["O", 0.6229, 0.8432, 0.8866], ["B", 0.4999, 0.9973, 0.9383], ["O", 0.0401, 0.9153, 0.8742], ["O", 0.9629, 0.8183, 0.6556], ["O", 0.0041, 0.4644, 0.8811], ["O", 0.2793, 0.7273, 0.7715], ["O", 0.7079, 0.078, 0.6681], ["O", 0.7555, 0.5096, 0.6497], ["O", 0.9752, 0.8134, 0.9226], ["B", 0.5979, 0.9517, 0.8027], ["Si", 0.9028, 0.1458, 0.9316], ["B", 0.0636, 0.3027, 0.8412], ["B", 0.4386, 0.6336, 0.9516], ["O", 0.7517, 0.68, 0.6787], ["O", 0.319, 0.6944, 0.6838], ["O", 0.6204, 0.8447, 0.6108], ["O", 0.0264, 0.2707, 0.8681], ["O", 0.2384, 0.3225, 0.9658], ["O", 0.9178, 0.4627, 0.7378], ["O", 0.5444, 0.9615, 0.9149], ["O", 0.7285, 0.4602, 0.9177], ["O", 0.8515, 0.3029, 0.7794], ["O", 0.405, 0.0614, 0.7576], ["O", 0.4089, 0.1515, 0.6098], ["B", 0.839, 0.8031, 0.6662], ["O", 0.7061, 0.0139, 0.8222], ["O", 0.1037, 0.6298, 0.9183], ["B", 0.1476, 0.9976, 0.858], ["O", 0.0557, 0.4774, 0.9637], ["Si", 0.4912, 0.1761, 0.7341], ["O", 0.5502, 0.8099, 0.8084], ["O", 0.1296, 0.8262, 0.6123], ["O", 0.9824, 0.721, 0.7285], ["O", 0.9704, 0.4567, 0.6119], ["O", 0.072, 0.225, 0.7335], ["B", 0.2786, 0.0292, 0.8168], ["O", 0.6474, 0.8919, 0.7059], ["O", 0.6535, 0.2582, 0.7423], ["O", 0.5245, 0.2438, 0.9068], ["O", 0.6722, 0.4359, 0.6054], ["B", 0.5217, 0.861, 0.6228], ["O", 0.3292, 0.3638, 0.7007], ["O", 0.3053, 0.1522, 0.6843], ["O", 0.4097, 0.0509, 0.9367], ["O", 0.9247, 0.2718, 0.9112], ["O", 0.0791, 0.5994, 0.6946], ["Si", 0.9367, 0.7778, 0.8908], ["O", 0.7604, 0.9205, 0.7569], ["O", 0.8564, 0.2018, 0.6102], ["O", 0.1707, 0.2915, 0.8299], ["O", 0.8107, 0.5141, 0.6956], ["B", 0.4341, 0.0154, 0.7812], ["O", 0.3347, 0.3257, 0.6528], ["O", 0.964, 0.6509, 0.8829], ["O", 0.9173, 0.0852, 0.6999], ["Si", 0.6295, 0.8198, 0.7354], ["O", 0.0449, 0.1342, 0.9319], ["Si", 0.1618, 0.5565, 0.9397], ["B", 0.416, 0.1637, 0.924], ["B", 0.9444, 0.1717, 0.7218], ["O", 0.4431, 0.2907, 0.7325], ["B", 0.7489, 0.4593, 0.9453], ["O", 0.321, 0.6496, 0.9578], ["O", 0.9918, 0.3419, 0.8243], ["O", 0.4636, 0.0943, 0.7048], ["B", 0.7376, 0.1952, 0.6536], ["Si", 0.4709, 0.089, 0.6314], ["O", 0.2956, 0.5399, 0.648], ["B", 0.605, 0.3855, 0.9039], ["Si", 0.9493, 0.5753, 0.7141], ["O", 0.6638, 0.3499, 0.9613], ["O", 0.7817, 0.7523, 0.8853], ["O", 0.3127, 0.1667, 0.8135], ["O", 0.2222, 0.1373, 0.8637], ["Si", 0.7684, 0.9928, 0.6844], ["O", 0.1803, 0.9443, 0.8357], ["O", 0.2377, 0.6212, 0.7288], ["O", 0.8431, 0.2011, 0.729], ["B", 0.987, 0.3357, 0.8871], ["B", 0.2127, 0.6365, 0.7019], ["O", 0.1646, 0.0576, 0.9706], ["O", 0.7801, 0.0004, 0.9188], ["B", 0.1579, 0.3197, 0.7526], ["B", 0.3551, 0.3399, 0.7272], ["B", 0.7744, 0.5696, 0.6747], ["O", 0.384, 0.0217, 0.6591], ["O", 0.4728, 0.7588, 0.7455], ["B", 0.0226, 0.58, 0.8945], ["O", 0.4626, 0.5111, 0.6127], ["B", 0.6499, 0.936, 0.9076], ["B", 0.3842, 0.0896, 0.6828], ["O", 0.489, 0.9668, 0.6125], ["O", 0.2978, 0.3725, 0.7489], ["Si", 0.9925, 0.8271, 0.6231], ["O", 0.5317, 0.9673, 0.9632], ["O", 0.079, 0.7553, 0.7734], ["O", 0.3436, 0.973, 0.8027], ["O", 0.8821, 0.8069, 0.972], ["B", 0.3232, 0.282, 0.679], ["O", 0.187, 0.3364, 0.6118], ["O", 0.6964, 0.7138, 0.7376], ["O", 0.9192, 0.8293, 0.7634], ["O", 0.2081, 0.4711, 0.9187], ["O", 0.4518, 0.5867, 0.9267], ["B", 0.4519, 0.4337, 0.8738], ["B", 0.9922, 0.7649, 0.7552], ["O", 0.5556, 0.0113, 0.7838], ["Si", 0.1881, 0.1792, 0.9482], ["O", 0.1114, 0.7787, 0.9649], ["B", 0.3501, 0.6706, 0.6581], ["B", 0.7081, 0.8055, 0.8729], ["O", 0.8029, 0.9023, 0.6631], ["B", 0.3323, 0.7023, 0.7485], ["O", 0.8584, 0.5804, 0.956], ["O", 0.8687, 0.3094, 0.6512], ["O", 0.6298, 0.2001, 0.6401], ["Si", 0.3216, 0.4287, 0.6307], ["Si", 0.9652, 0.7503, 0.9523], ["Si", 0.2841, 0.2477, 0.8384], ["B", 0.1406, 0.6765, 0.7785], ["O", 0.4389, 0.7874, 0.6435], ["O", 0.4301, 0.3808, 0.848], ["O", 0.5328, 0.6583, 0.972], ["O", 0.5697, 0.4613, 0.8874], ["O", 0.1127, 0.3572, 0.7751], ["B", 0.7585, 0.5334, 0.6229], ["O", 0.9703, 0.9472, 0.6099], ["Si", 0.8132, 0.3037, 0.7476]]}, "structure_after_r2scan": {"lattice_angstrom": [[9.567, 5.524, 0.0], [-9.567, 5.524, 0.0], [0.0, 0.0, 48.82]], "sites_fractional": [["Ga", 0.9983, 0.4932, 0.5753], ["Ga", 0.1627, 0.8331, 0.5753], ["Ga", 0.9981, 0.9979, 0.5743], ["Ga", 0.1689, 0.3339, 0.5756], ["Ga", 0.3332, 0.665, 0.5688], ["Ga", 0.3427, 0.166, 0.5763], ["Ga", 0.5006, 0.5, 0.5764], ["Ga", 0.6667, 0.8376, 0.5757], ["Ga", 0.4993, 0.0011, 0.5739], ["Ga", 0.6683, 0.3439, 0.5745], ["Ga", 0.8341, 0.6644, 0.5723], ["Ga", 0.838, 0.1726, 0.5747], ["N", 0.165, 0.6656, 0.5629], ["N", 0.3312, 0.9954, 0.5616], ["N", 0.1715, 0.1654, 0.5636], ["N", 0.3349, 0.5004, 0.5607], ["N", 0.499, 0.8348, 0.5609], ["N", 0.4983, 0.3354, 0.5611], ["N", 0.6667, 0.6696, 0.5629], ["N", 0.8322, 0.0025, 0.5619], ["N", 0.6656, 0.171, 0.5629], ["N", 0.8393, 0.5018, 0.5599], ["N", 0.9992, 0.8319, 0.56], ["N", 0.006, 0.3338, 0.5604], ["Ga", 0.1644, 0.6663, 0.5216], ["Ga", 0.3326, 0.9996, 0.5218], ["Ga", 0.168, 0.1667, 0.5227], ["Ga", 0.3334, 0.4982, 0.521], ["Ga", 0.5011, 0.8347, 0.5208], ["Ga", 0.4994, 0.3336, 0.5218], ["Ga", 0.6661, 0.6668, 0.5222], ["Ga", 0.8334, 0.0006, 0.5219], ["Ga", 0.6671, 0.1682, 0.5222], ["Ga", 0.8342, 0.5, 0.521], ["Ga", 0.9999, 0.8333, 0.521], ["Ga", 0.0013, 0.3336, 0.5214], ["N", 0.0, 0.5, 0.5084], ["N", 0.1667, 0.8333, 0.5084], ["N", 0.0, 0.0, 0.5084], ["N", 0.1667, 0.3333, 0.5084], ["N", 0.3333, 0.6667, 0.5084], ["N", 0.3333, 0.1667, 0.5084], ["N", 0.5, 0.5, 0.5084], ["N", 0.6667, 0.8333, 0.5084], ["N", 0.5, 0.0, 0.5084], ["N", 0.6667, 0.3333, 0.5084], ["N", 0.8333, 0.6667, 0.5084], ["N", 0.8333, 0.1667, 0.5084], ["Ga", 0.0, 0.5, 0.4683], ["Ga", 0.1667, 0.8333, 0.4683], ["Ga", 0.0, 0.0, 0.4683], ["Ga", 0.1667, 0.3333, 0.4683], ["Ga", 0.3333, 0.6667, 0.4683], ["Ga", 0.3333, 0.1667, 0.4683], ["Ga", 0.5, 0.5, 0.4683], ["Ga", 0.6667, 0.8333, 0.4683], ["Ga", 0.5, 0.0, 0.4683], ["Ga", 0.6667, 0.3333, 0.4683], ["Ga", 0.8333, 0.6667, 0.4683], ["Ga", 0.8333, 0.1667, 0.4683], ["N", 0.1667, 0.6667, 0.4552], ["N", 0.3333, 1.0, 0.4552], ["N", 0.1667, 0.1667, 0.4552], ["N", 0.3333, 0.5, 0.4552], ["N", 0.5, 0.8333, 0.4552], ["N", 0.5, 0.3333, 0.4552], ["N", 0.6667, 0.6667, 0.4552], ["N", 0.8333, 1.0, 0.4552], ["N", 0.6667, 0.1667, 0.4552], ["N", 0.8333, 0.5, 0.4552], ["N", 0.0, 0.8333, 0.4552], ["N", 1.0, 0.3333, 0.4552], ["Ga", 0.1667, 0.6667, 0.4151], ["Ga", 0.3333, 1.0, 0.4151], ["Ga", 0.1667, 0.1667, 0.4151], ["Ga", 0.3333, 0.5, 0.4151], ["Ga", 0.5, 0.8333, 0.4151], ["Ga", 0.5, 0.3333, 0.4151], ["Ga", 0.6667, 0.6667, 0.4151], ["Ga", 0.8333, 1.0, 0.4151], ["Ga", 0.6667, 0.1667, 0.4151], ["Ga", 0.8333, 0.5, 0.4151], ["Ga", 0.0, 0.8333, 0.4151], ["Ga", 1.0, 0.3333, 0.4151], ["N", 0.0, 0.5, 0.402], ["N", 0.1667, 0.8333, 0.402], ["N", 0.0, 0.0, 0.402], ["N", 0.1667, 0.3333, 0.402], ["N", 0.3333, 0.6667, 0.402], ["N", 0.3333, 0.1667, 0.402], ["N", 0.5, 0.5, 0.402], ["N", 0.6667, 0.8333, 0.402], ["N", 0.5, 0.0, 0.402], ["N", 0.6667, 0.3333, 0.402], ["N", 0.8333, 0.6667, 0.402], ["N", 0.8333, 0.1667, 0.402], ["Ga", 0.0, 0.5, 0.3619], ["Ga", 0.1667, 0.8333, 0.3619], ["Ga", 0.0, 0.0, 0.3619], ["Ga", 0.1667, 0.3333, 0.3619], ["Ga", 0.3333, 0.6667, 0.3619], ["Ga", 0.3333, 0.1667, 0.3619], ["Ga", 0.5, 0.5, 0.3619], ["Ga", 0.6667, 0.8333, 0.3619], ["Ga", 0.5, 0.0, 0.3619], ["Ga", 0.6667, 0.3333, 0.3619], ["Ga", 0.8333, 0.6667, 0.3619], ["Ga", 0.8333, 0.1667, 0.3619], ["N", 0.1667, 0.6667, 0.3488], ["N", 0.3333, 1.0, 0.3488], ["N", 0.1667, 0.1667, 0.3488], ["N", 0.3333, 0.5, 0.3488], ["N", 0.5, 0.8333, 0.3488], ["N", 0.5, 0.3333, 0.3488], ["N", 0.6667, 0.6667, 0.3488], ["N", 0.8333, 1.0, 0.3488], ["N", 0.6667, 0.1667, 0.3488], ["N", 0.8333, 0.5, 0.3488], ["N", 0.0, 0.8333, 0.3488], ["N", 1.0, 0.3333, 0.3488], ["H", 0.3333, 1.0, 0.3279], ["H", 0.1667, 0.1667, 0.3279], ["H", 0.3333, 0.5, 0.3279], ["H", 0.5, 0.8333, 0.3279], ["H", 0.6667, 0.6667, 0.3279], ["H", 0.6667, 0.1667, 0.3279], ["H", 0.8333, 0.5, 0.3279], ["H", 0.0, 0.8333, 0.3279], ["H", 1.0, 0.3333, 0.3279], ["Ga", 0.0067, 0.4983, 0.0], ["Ga", 0.1651, 0.8344, 0.0007], ["Ga", 0.9931, 0.9928, 0.0008], ["Ga", 0.1704, 0.3312, 0.9992], ["Ga", 0.3322, 0.6692, 0.0011], ["Ga", 0.3212, 0.1593, 0.0002], ["Ga", 0.4946, 0.5059, 0.0004], ["Ga", 0.6561, 0.8202, 0.0007], ["Ga", 0.504, 0.0033, 0.9982], ["Ga", 0.6671, 0.3425, 0.9992], ["Ga", 0.8382, 0.6649, 0.0033], ["Ga", 0.8395, 0.1669, 0.9981], ["N", 0.168, 0.6686, 0.0134], ["N", 0.3366, 0.9997, 0.0125], ["N", 0.1568, 0.1616, 0.0144], ["N", 0.3306, 0.5032, 0.0138], ["N", 0.4984, 0.8351, 0.0132], ["N", 0.4926, 0.3333, 0.0114], ["N", 0.6691, 0.6617, 0.014], ["N", 0.8227, 0.9926, 0.0124], ["N", 0.6713, 0.1739, 0.0106], ["N", 0.8393, 0.4981, 0.0135], ["N", 0.0003, 0.8314, 0.0156], ["N", 0.0042, 0.3319, 0.0132], ["Ga", 0.1666, 0.6669, 0.0532], ["Ga", 0.3341, 0.9998, 0.0527], ["Ga", 0.1649, 0.1663, 0.0535], ["Ga", 0.3322, 0.4999, 0.0535], ["Ga", 0.4996, 0.834, 0.0532], ["Ga", 0.4986, 0.3331, 0.0524], ["Ga", 0.6671, 0.6663, 0.0538], ["Ga", 0.832, 0.9994, 0.0526], ["Ga", 0.668, 0.1678, 0.0518], ["Ga", 0.8347, 0.4992, 0.0534], ["Ga", 0.0006, 0.8338, 0.0543], ["Ga", 0.001, 0.3329, 0.0527], ["N", 0.0, 0.5, 0.0663], ["N", 0.1667, 0.8333, 0.0663], ["N", 0.0, 0.0, 0.0663], ["N", 0.1667, 0.3333, 0.0663], ["N", 0.3333, 0.6667, 0.0663], ["N", 0.3333, 0.1667, 0.0663], ["N", 0.5, 0.5, 0.0663], ["N", 0.6667, 0.8333, 0.0663], ["N", 0.5, 0.0, 0.0663], ["N", 0.6667, 0.3333, 0.0663], ["N", 0.8333, 0.6667, 0.0663], ["N", 0.8333, 0.1667, 0.0663], ["Ga", 0.0, 0.5, 0.1064], ["Ga", 0.1667, 0.8333, 0.1064], ["Ga", 0.0, 0.0, 0.1064], ["Ga", 0.1667, 0.3333, 0.1064], ["Ga", 0.3333, 0.6667, 0.1064], ["Ga", 0.3333, 0.1667, 0.1064], ["Ga", 0.5, 0.5, 0.1064], ["Ga", 0.6667, 0.8333, 0.1064], ["Ga", 0.5, 0.0, 0.1064], ["Ga", 0.6667, 0.3333, 0.1064], ["Ga", 0.8333, 0.6667, 0.1064], ["Ga", 0.8333, 0.1667, 0.1064], ["N", 0.1667, 0.6667, 0.1195], ["N", 0.3333, 1.0, 0.1195], ["N", 0.1667, 0.1667, 0.1195], ["N", 0.3333, 0.5, 0.1195], ["N", 0.5, 0.8333, 0.1195], ["N", 0.5, 0.3333, 0.1195], ["N", 0.6667, 0.6667, 0.1195], ["N", 0.8333, 1.0, 0.1195], ["N", 0.6667, 0.1667, 0.1195], ["N", 0.8333, 0.5, 0.1195], ["N", 0.0, 0.8333, 0.1195], ["N", 1.0, 0.3333, 0.1195], ["Ga", 0.1667, 0.6667, 0.1596], ["Ga", 0.3333, 1.0, 0.1596], ["Ga", 0.1667, 0.1667, 0.1596], ["Ga", 0.3333, 0.5, 0.1596], ["Ga", 0.5, 0.8333, 0.1596], ["Ga", 0.5, 0.3333, 0.1596], ["Ga", 0.6667, 0.6667, 0.1596], ["Ga", 0.8333, 1.0, 0.1596], ["Ga", 0.6667, 0.1667, 0.1596], ["Ga", 0.8333, 0.5, 0.1596], ["Ga", 0.0, 0.8333, 0.1596], ["Ga", 1.0, 0.3333, 0.1596], ["N", 0.0, 0.5, 0.1727], ["N", 0.1667, 0.8333, 0.1727], ["N", 0.0, 0.0, 0.1727], ["N", 0.1667, 0.3333, 0.1727], ["N", 0.3333, 0.6667, 0.1727], ["N", 0.3333, 0.1667, 0.1727], ["N", 0.5, 0.5, 0.1727], ["N", 0.6667, 0.8333, 0.1727], ["N", 0.5, 0.0, 0.1727], ["N", 0.6667, 0.3333, 0.1727], ["N", 0.8333, 0.6667, 0.1727], ["N", 0.8333, 0.1667, 0.1727], ["Ga", 0.0, 0.5, 0.2128], ["Ga", 0.1667, 0.8333, 0.2128], ["Ga", 0.0, 0.0, 0.2128], ["Ga", 0.1667, 0.3333, 0.2128], ["Ga", 0.3333, 0.6667, 0.2128], ["Ga", 0.3333, 0.1667, 0.2128], ["Ga", 0.5, 0.5, 0.2128], ["Ga", 0.6667, 0.8333, 0.2128], ["Ga", 0.5, 0.0, 0.2128], ["Ga", 0.6667, 0.3333, 0.2128], ["Ga", 0.8333, 0.6667, 0.2128], ["Ga", 0.8333, 0.1667, 0.2128], ["N", 0.1667, 0.6667, 0.2259], ["N", 0.3333, 1.0, 0.2259], ["N", 0.1667, 0.1667, 0.2259], ["N", 0.3333, 0.5, 0.2259], ["N", 0.5, 0.8333, 0.2259], ["N", 0.5, 0.3333, 0.2259], ["N", 0.6667, 0.6667, 0.2259], ["N", 0.8333, 1.0, 0.2259], ["N", 0.6667, 0.1667, 0.2259], ["N", 0.8333, 0.5, 0.2259], ["N", 0.0, 0.8333, 0.2259], ["N", 1.0, 0.3333, 0.2259], ["H", 0.3333, 1.0, 0.2468], ["H", 0.1667, 0.1667, 0.2468], ["H", 0.3333, 0.5, 0.2468], ["H", 0.5, 0.8333, 0.2468], ["H", 0.6667, 0.6667, 0.2468], ["H", 0.6667, 0.1667, 0.2468], ["H", 0.8333, 0.5, 0.2468], ["H", 0.0, 0.8333, 0.2468], ["H", 1.0, 0.3333, 0.2468], ["B", 0.3373, 0.5246, 0.91], ["O", 0.7889, 0.9033, 0.8438], ["O", 0.9091, 0.181, 0.9638], ["O", 0.8552, 0.6724, 0.6119], ["Si", 0.0202, 0.4375, 0.7949], ["B", 0.9079, 0.3344, 0.6238], ["O", 0.3664, 0.2587, 0.9252], ["O", 0.0827, 0.6048, 0.7948], ["B", 0.7338, 0.9522, 0.8254], ["O", 0.3486, 0.4762, 0.8853], ["B", 0.8249, 0.8369, 0.7551], ["O", 0.6658, 0.891, 0.8841], ["B", 0.5333, 0.034, 0.9369], ["O", 0.0803, 0.9015, 0.8719], ["O", 0.9707, 0.8289, 0.6558], ["O", 0.9978, 0.463, 0.8834], ["O", 0.3076, 0.7456, 0.7746], ["O", 0.7259, 0.1006, 0.6733], ["O", 0.7492, 0.5195, 0.6509], ["O", 0.9885, 0.8304, 0.921], ["B", 0.6637, 0.0164, 0.7996], ["Si", 0.9375, 0.1538, 0.9329], ["B", 0.0696, 0.3246, 0.8407], ["B", 0.4373, 0.6508, 0.9514], ["O", 0.76, 0.6993, 0.6791], ["O", 0.3413, 0.6787, 0.6837], ["O", 0.625, 0.8517, 0.6115], ["O", 0.0299, 0.2808, 0.8673], ["O", 0.2665, 0.3508, 0.966], ["O", 0.9517, 0.4868, 0.7348], ["O", 0.5889, 0.0017, 0.9148], ["O", 0.7256, 0.5471, 0.9234], ["O", 0.8648, 0.3624, 0.7813], ["O", 0.4433, 0.0935, 0.7558], ["O", 0.4182, 0.1597, 0.6099], ["B", 0.8526, 0.8234, 0.6675], ["O", 0.7958, 0.0826, 0.8123], ["O", 0.1035, 0.6405, 0.9184], ["B", 0.1721, 0.0024, 0.8555], ["O", 0.0469, 0.4916, 0.9637], ["Si", 0.5161, 0.219, 0.7338], ["O", 0.6023, 0.8862, 0.8129], ["O", 0.1326, 0.8329, 0.6124], ["O", 0.0059, 0.7462, 0.7291], ["O", 0.9724, 0.4633, 0.6119], ["O", 0.078, 0.2395, 0.7406], ["B", 0.3187, 0.0646, 0.8155], ["O", 0.6599, 0.9011, 0.7085], ["O", 0.6799, 0.3126, 0.7406], ["O", 0.5854, 0.3137, 0.9078], ["O", 0.6794, 0.4343, 0.6065], ["B", 0.5405, 0.882, 0.6253], ["O", 0.3288, 0.3886, 0.7061], ["O", 0.3331, 0.2074, 0.68], ["O", 0.4609, 0.1053, 0.9334], ["O", 0.9389, 0.2708, 0.9122], ["O", 0.1139, 0.6401, 0.6935], ["Si", 0.9534, 0.7885, 0.8895], ["O", 0.7768, 0.9315, 0.7591], ["O", 0.8569, 0.2077, 0.6108], ["O", 0.1709, 0.3057, 0.8285], ["O", 0.8446, 0.5491, 0.6941], ["B", 0.4853, 0.0634, 0.7798], ["O", 0.3349, 0.3974, 0.6584], ["O", 0.945, 0.6396, 0.8848], ["O", 0.9249, 0.1011, 0.7067], ["Si", 0.6481, 0.8273, 0.7375], ["O", 0.0887, 0.1607, 0.9308], ["Si", 0.1587, 0.568, 0.9404], ["B", 0.4694, 0.2223, 0.9223], ["B", 0.9503, 0.1868, 0.7287], ["O", 0.4523, 0.3204, 0.7365], ["B", 0.7448, 0.5272, 0.9501], ["O", 0.3167, 0.6606, 0.9588], ["O", 0.0104, 0.3863, 0.8261], ["O", 0.4853, 0.1473, 0.7035], ["B", 0.7476, 0.2063, 0.656], ["Si", 0.4768, 0.0984, 0.6326], ["O", 0.3232, 0.6068, 0.6364], ["B", 0.6271, 0.4527, 0.9055], ["Si", 0.9814, 0.6076, 0.713], ["O", 0.6692, 0.4077, 0.964], ["O", 0.8107, 0.7859, 0.8818], ["O", 0.326, 0.1919, 0.8125], ["O", 0.2127, 0.1388, 0.861], ["Si", 0.7842, 0.0116, 0.6886], ["O", 0.2271, 0.9672, 0.8337], ["O", 0.2633, 0.667, 0.7295], ["O", 0.8497, 0.2167, 0.7362], ["B", 0.9908, 0.338, 0.8879], ["B", 0.2418, 0.6622, 0.7018], ["O", 0.2419, 0.1021, 0.9665], ["O", 0.8088, 0.0064, 0.9219], ["B", 0.1652, 0.348, 0.7573], ["B", 0.3606, 0.3655, 0.732], ["B", 0.7875, 0.5916, 0.6748], ["O", 0.3858, 0.0451, 0.6603], ["O", 0.4932, 0.7589, 0.7489], ["B", 0.016, 0.5802, 0.8958], ["O", 0.4709, 0.5109, 0.6124], ["B", 0.6879, 0.9667, 0.9077], ["B", 0.4017, 0.1346, 0.6818], ["O", 0.492, 0.9729, 0.6139], ["O", 0.305, 0.3977, 0.7541], ["Si", 0.9943, 0.8312, 0.6233], ["O", 0.5393, 0.9854, 0.9622], ["O", 0.1314, 0.8086, 0.7711], ["O", 0.4071, 0.0315, 0.8027], ["O", 0.9383, 0.9145, 0.967], ["B", 0.3338, 0.3312, 0.6816], ["O", 0.192, 0.3585, 0.6122], ["O", 0.7238, 0.7293, 0.7389], ["O", 0.9473, 0.8543, 0.7646], ["O", 0.2072, 0.482, 0.9202], ["O", 0.4519, 0.615, 0.9255], ["B", 0.4511, 0.456, 0.8738], ["B", 0.0269, 0.7995, 0.755], ["O", 0.6109, 0.0657, 0.7807], ["Si", 0.2366, 0.2158, 0.9466], ["O", 0.1172, 0.8055, 0.9647], ["B", 0.3803, 0.7036, 0.657], ["B", 0.7559, 0.8597, 0.8705], ["O", 0.8302, 0.9326, 0.6667], ["B", 0.3566, 0.7244, 0.7506], ["O", 0.8475, 0.6506, 0.9635], ["O", 0.8765, 0.3206, 0.6516], ["O", 0.6358, 0.201, 0.6421], ["Si", 0.3292, 0.4633, 0.6295], ["Si", 0.9853, 0.8128, 0.953], ["Si", 0.282, 0.2597, 0.8376], ["B", 0.1733, 0.7178, 0.7799], ["O", 0.487, 0.8348, 0.6506], ["O", 0.4253, 0.3898, 0.8494], ["O", 0.5305, 0.6704, 0.9716], ["O", 0.5764, 0.5044, 0.8866], ["O", 0.1224, 0.4058, 0.7765], ["B", 0.7595, 0.5361, 0.6237], ["O", 0.9687, 0.9488, 0.61], ["Si", 0.8332, 0.3426, 0.7487]]}, "definitions": "The barrier for holes is the channel's valence edge less the insulator's, and that for electrons is the insulator's conduction edge less the channel's. By our own rule, the glass's valence edge passes over one filled level for every 20 anions, which in oxides usually puts it 0.2 to 0.7 eV under the highest, and with nitrogen can put it further. Its conduction edge passes over up to as many empty levels that are spread over fewer than ten atoms.", "run_times": ["r²SCAN and HSE06 on the channel's crystal (4 atoms): 11 s on 16 vCPUs (Intel Xeon).", "melt, quench and vibrations of the glass with PET-MAD, 6 runs (122 atoms): 3,796 to 4,009 s each on 4 vCPUs (AMD EPYC).", "r²SCAN relaxation of the glass in the DFT code, 6 runs (122 atoms): 417 to 1,192 s each on 16 vCPUs (AMD EPYC, Intel Xeon).", "levels of the glass in the DFT code, once with HSE06 and twice with dielectric-dependent PBE0, 6 runs (122 atoms): 204 to 392 s each on 16 vCPUs (AMD EPYC).", "melt and quench of the insulator on the channel with PET-MAD, 10 runs (307 atoms): 1,532 to 2,630 s each on 16 vCPUs (AMD EPYC).", "r²SCAN relaxation of the stack in the DFT code, 10 runs (397 atoms): 406 to 893 s each on 16 vCPUs (AMD EPYC, Intel Xeon)."]}